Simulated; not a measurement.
{"reaction": "[Zn(H₂O)₆]²⁺ + C₁₀H₁₂N₂O₈⁴⁻ ⇌ [Zn(C₁₀H₁₂N₂O₈)]²⁻ + 6 H₂O", "what": "Binding of C₁₀H₁₂N₂O₈⁴⁻, to give Zn(II) with 1 × ethylenediaminetetraacetate, at a net charge of −2", "ligand": {"name": "ethylenediaminetetraacetate", "as_a_neutral_molecule": "C₁₀H₁₆N₂O₈", "SMILES_without_its_movable_protons,_and_with_its_donors_numbered": "[O-:3]C(=[O:7])C[N:1](CC([O-:4])=[O:8])CC[N:2](CC([O-:5])=[O:9])CC([O-:6])=[O:10]"}, "about": "An equilibrium in water at 25 °C and infinite dilution, of the sort that decides what wet etches, cleans and polishes dissolve and keep in solution. A complex here has one central atom, and is given in its lowest form found, with whatever number of bound waters that has. Ions and ligands are crossed to fill series, so many of these species would really precipitate, polymerise or react further, or form too slowly to be seen, and none of that is considered.", "series": ["Binding of C₁₀H₁₂N₂O₈⁴⁻, to give M(II) with 1 × ethylenediaminetetraacetate, at a net charge of −2", "Binding of L, with a charge of −4, to give Zn(II) with 1 × L, at a net charge of −2", "Binding of C₁₀H₁₂N₂O₈⁴⁻, to give Zn(II) with n × ethylenediaminetetraacetate, at a net charge of +2 − 4n"], "method": {"solvent": "There are two models of the water, both inside a continuum. The fuller one gives each solute 12 explicit outer waters, beyond any that are bound to its centre. The other has no outer waters. The continuum has no hydrogen bonds, and hydrates small or highly charged ions too weakly, so without outer waters a reaction that neutralises charge is often too favourable by many powers of ten.", "structures": "The learned potential OrbMol-v2, with a cheap continuum and corrections from DFT, searched the number of bound waters, the donors, the protons' places, the shape and the conformation. The lowest forms were then relaxed in B3LYP-D4 by PySCF, in C-PCM water with SMD's radii, with def2-SVP on H to F, def2-TZVP on heavier atoms (less the main groups' f functions), and diffuse functions on N, chalcogens and halogens. They were ranked by their free energy in ωB97M-V, the main method, less 8 kJ/mol for each bound water, which is our estimate of its gain from outer waters. The lowest was given outer waters, as were any close second and any likely form with one or two more bound waters, which may last only among outer ones. The lowest of those was then taken, by that method and the potential's vibrations, or by DFT's own where those were in doubt. It's used in every method. The model with no outer waters uses the form from which that cluster was begun, which needn't be its own lowest. Except under its clusters, a species is described below as it is with no outer waters.", "outer_waters": "The learned potential searched about 250 arrangements of the outer waters on that form, and B3LYP-D4 relaxed the whole of the likeliest cluster in which the solute keeps its protons and ligands. Its vibrations are from one-sided differences of DFT's forces, less the potential's estimate of their anharmonic error. A solute X has the chemical potential of X(H₂O)₁₂, less that of (H₂O)₁₂ at a twelfth of the liquid's concentration. One minimum so stands for the liquid's many arrangements. Bound waters may come off as it relaxes, which leaves more than 12 outer ones, and those further ones are subtracted at water's own chemical potential. The solute's conformation isn't searched again among the waters, so it may keep an inner hydrogen bond that they would really open. A free ligand, or an ion with only water's ligands, usually has the mean of two or three independent searches. Any CCSD(T) value with outer waters is ωB97M-V's, plus what CCSD(T) changes in the reaction without them, in which each proton is for this counted as H₃O⁺ less H₂O. There is none if a species has another form among the waters.", "free_energies": "All methods share the terms for nuclear motion: a rigid rotor with B3LYP-D4's unscaled harmonic vibrations, from differences of its forces, with Grimme's free-rotor entropy for modes under about 100 cm⁻¹. Small imaginary wavenumbers, which waters' nearly free turns often give, count as real. The terms include the spin's multiplicity and the symmetry number, which for a complex and its clusters is that of its donors on the nearest ideal polyhedron, halved if it's chiral and its ligand isn't. A linear complex has the whole molecule's, if that is larger. Other forms, conformers and orbital degeneracy aren't counted. Solutes are at 1 mol/L, and water is the pure liquid.", "energies": "Final energies are single points by PySCF, in the def2-TZVPD basis with density fitting, in SMD's continuum of water at 25 °C, with SMD18's radii for Br and I and at least 2 Å for each metal. Elements past Kr have def2's scalar-relativistic core potentials, and there is no other relativity, no spin–orbit coupling and no counterpoise correction. The second continuum is C-PCM, with 1.2 times the van der Waals radii (1.32 Å for H, and at least 2.4 Å for metals) and no surface tensions. The values in a vacuum are on the same structures. There most ions with two or more negative charges don't bind their last electrons, which only the basis holds in.", "water": "With outer waters, a water molecule's chemical potential is the step from (H₂O)₁₂ to (H₂O)₁₃, by the means of about 16 searches of each. Without them, it's that of one molecule in the continuum, at 55.34 mol/L.", "properties": "Charges, spins and Wiberg's bond orders are of ωB97M-V's orbitals in SMD, in intrinsic atomic orbitals that are built on the free atoms' Hartree–Fock orbitals. The frontier levels are that calculation's too, where the lowest empty one is often a diffuse state, and the dipole is about the centre of mass.", "tests": "Of 464 species that were searched again with twice the starts, 13 came out over 14 kJ/mol lower with outer waters, which is 2.5 powers of ten in a constant, and 13 as much higher. The largest fall was 25 kJ/mol. Of 925 searches of outer waters on ions that had several, 1 ended over 25 kJ/mol above their middle one, or the lower of two. Such a stray is left out, but wouldn't be noticed in a complex with a ligand, which nearly always has only one. In 189 reactions with no outer waters, ωB97M-V/def2-QZVPPD was 2.9 kJ/mol from the main method on average (4.2% of their free energies' mean size). In 189 reactions with no outer waters, ωB97M-V by Psi4 was 0.9 kJ/mol from the main method on average (1.3% of their free energies' mean size).", "runs": "The runs below include those on rival forms, whose warnings needn't apply to the forms that are used."}, "results": [{"model": "with 12 outer waters", "equation": "[Zn(H₂O)₆]²⁺ + C₁₀H₁₂N₂O₈⁴⁻ ⇌ [Zn(C₁₀H₁₂N₂O₈)]²⁻ + 6 H₂O", "known_error": "Against 553 binding constants that were measured, or follow from measured constants, ωB97M-V's values with 12 outer waters were 2.5 powers of ten off on average (50% of their mean size), with a mean error of +1.8. The other methods' average misses were: PBE0-D3(BJ) 3.3, r²SCAN-D4 2.9, CCSD(T) 2.5 (on 131). Between like-charged cases that differ only in the ion or the ligand, the 2741 changes were off by 67% of their measured mean size, and 92% of the 1754 of a power of ten or more had the right sign. Within one oxidation state, the 2708 changes were off by 67% of their measured mean size, and 92% of the 1736 of a power of ten or more had the right sign. The check of ωB97M-V, whose marks were 2 powers of ten, 50% and 85%, was missed. For the 80 with a ligand that we class, like this one, as binding by three or more donors, the mean error was +6.2, with a standard deviation of 4.0. For the 20 with this case's charges, the mean error was +9.3, with a standard deviation of 4.6. For the 45 with this ion, the mean error was +2.7, with a standard deviation of 2.1. For the 21 with this ligand, the mean error was +11.7, with a standard deviation of 2.4.", "scatter": "Independent searches of one solute's outer waters scatter by about 6 kJ/mol, which here is a standard deviation of about 1.3 in the value.", "log₁₀ K of binding": {"ωB97M-V": 30.1, "PBE0-D3(BJ)": 33.9, "r²SCAN-D4": 31.8}, "agreement": "The 3 methods agree in sign, and span 3.8, or 13% of ωB97M-V's value. They share the structures and the model of the water, whose errors aren't in that spread."}, {"model": "with no outer waters", "equation": "[Zn(H₂O)₆]²⁺ + C₁₀H₁₂N₂O₈⁴⁻ ⇌ [Zn(C₁₀H₁₂N₂O₈)]²⁻ + 6 H₂O", "known_error": "Against 553 binding constants that were measured, or follow from measured constants, ωB97M-V's values with no outer waters were 9.3 powers of ten off on average (185% of their mean size), with a mean error of +9.3. The other methods' average misses were: PBE0-D3(BJ) 10.0, r²SCAN-D4 10.1, LC-ωPBE-D3(BJ) 10.4, CCSD(T) 9.1 (on 188). Between like-charged cases that differ only in the ion or the ligand, the 2741 changes were off by 121% of their measured mean size, and 93% of the 1754 of a power of ten or more had the right sign. Within one oxidation state, the 2708 changes were off by 120% of their measured mean size, and 93% of the 1736 of a power of ten or more had the right sign. The check of ωB97M-V, whose marks were 2 powers of ten, 50% and 85%, was missed. For the 80 with a ligand that we class, like this one, as binding by three or more donors, the mean error was +16.8, with a standard deviation of 9.9. For the 20 with this case's charges, the mean error was +22.1, with a standard deviation of 4.2. For the 45 with this ion, the mean error was +8.0, with a standard deviation of 5.3. For the 21 with this ligand, the mean error was +27.0, with a standard deviation of 9.8.", "log₁₀ K of binding": {"ωB97M-V": 45.2, "PBE0-D3(BJ)": 45.8, "r²SCAN-D4": 44.2, "LC-ωPBE-D3(BJ)": 49.4}, "agreement": "The 4 methods agree in sign, and span 5.2, or 12% of ωB97M-V's value. They share the structures and the model of the water, whose errors aren't in that spread.", "in_another_continuum": {"ωB97M-V in C-PCM": 57.0}}], "free_energy's_parts_kJ_per_mol": {"ωB97M-V energy in a vacuum": -2496.9, "ωB97M-V SMD solvation": 2336.5, "B3LYP-D4 nuclear motion, with spin and symmetry": -97.7, "total with no outer waters": -258.1, "ωB97M-V change to the model with outer waters": 86.2, "total with 12 outer waters": -171.9}, "species": [{"species": "[Zn(H₂O)₆]²⁺", "spin": "singlet", "coordination_number": 6, "shape": "octahedral", "bonds_to_the_centre": [{"donor": "H₂O", "B3LYP-D4_lengths_Å": [2.12, 2.12, 2.121, 2.125, 2.128, 2.128], "ωB97M-V_bond_orders": [0.11, 0.11, 0.11, 0.11, 0.11, 0.11]}], "ωB97M-V_charges_e": {"Zn": 1.58, "H₂O, on average": 0.07}, "most_positive_proton": {"on": "O", "ωB97M-V_charge_e": 0.436, "B3LYP-D4_bond_length_Å": 0.971}, "ωB97M-V_levels_eV": {"highest filled": -12.048, "lowest empty": 0.319}, "ωB97M-V_dipole_D": 6.14, "ωB97M-V_SMD_solvation_energy_kJ_per_mol": -912.2, "B3LYP-D4_zero_point_energy_kJ_per_mol": 382.4, "B3LYP-D4_symmetric_stretch_of_the_bonds_to_the_centre_cm⁻¹": 347, "symmetry_number": 24, "searched": {"relaxations by the learned potential": 264, "constitutions ranked by DFT": 9, "forms that DFT began to relax": 6}, "other_forms": [{"form": "[Zn(H₂O)₅]²⁺", "spin": "singlet", "shape": "trigonal bipyramidal", "donors": {"H₂O": 5}, "free_energy_above_it_with_no_outer_waters_kJ_per_mol": {"ωB97M-V": 15.4, "PBE0-D3(BJ)": 12.4, "r²SCAN-D4": 18.5, "LC-ωPBE-D3(BJ)": 10.0}}], "its_clusters_with_outer_waters": [{"hydrogen_bonds_given_to_the_outer_waters": 12, "hydrogen_bonds_taken_from_them": 5, "ωB97M-V_charge_on_them_e": 0.56, "B3LYP-D4_bonds_to_the_centre_Å": {"H₂O": [2.102, 2.126, 2.15, 2.161, 2.169, 2.171]}, "ωB97M-V_chemical_potential_less_that_with_no_outer_waters_kJ_per_mol": -14.2}, {"hydrogen_bonds_given_to_the_outer_waters": 12, "hydrogen_bonds_taken_from_them": 5, "ωB97M-V_charge_on_them_e": 0.54, "B3LYP-D4_bonds_to_the_centre_Å": {"H₂O": [2.125, 2.137, 2.139, 2.141, 2.162, 2.184]}, "ωB97M-V_chemical_potential_less_that_with_no_outer_waters_kJ_per_mol": -15.3}, {"hydrogen_bonds_given_to_the_outer_waters": 11, "hydrogen_bonds_taken_from_them": 4, "ωB97M-V_charge_on_them_e": 0.56, "B3LYP-D4_bonds_to_the_centre_Å": {"H₂O": [2.119, 2.123, 2.126, 2.138, 2.162, 2.198]}, "ωB97M-V_chemical_potential_less_that_with_no_outer_waters_kJ_per_mol": -17.9}]}, {"species": "C₁₀H₁₂N₂O₈⁴⁻", "spin": "singlet", "ωB97M-V_most_negative_donor's_charge_e": -0.8, "ωB97M-V_levels_eV": {"highest filled": -7.867, "lowest empty": 1.064}, "ωB97M-V_dipole_D": 9.21, "ωB97M-V_SMD_solvation_energy_kJ_per_mol": -2376.1, "B3LYP-D4_zero_point_energy_kJ_per_mol": 605.6, "symmetry_number": 1, "searched": {"relaxations by the learned potential": 352, "constitutions ranked by DFT": 1, "forms that DFT began to relax": 5}, "its_clusters_with_outer_waters": [{"hydrogen_bonds_given_to_the_outer_waters": 0, "hydrogen_bonds_taken_from_them": 13, "ωB97M-V_charge_on_them_e": -1.1, "ωB97M-V_chemical_potential_less_that_with_no_outer_waters_kJ_per_mol": -44.9}, {"hydrogen_bonds_given_to_the_outer_waters": 0, "hydrogen_bonds_taken_from_them": 13, "ωB97M-V_charge_on_them_e": -1.1, "ωB97M-V_chemical_potential_less_that_with_no_outer_waters_kJ_per_mol": -43.7}, {"hydrogen_bonds_given_to_the_outer_waters": 0, "hydrogen_bonds_taken_from_them": 13, "ωB97M-V_charge_on_them_e": -1.13, "ωB97M-V_chemical_potential_less_that_with_no_outer_waters_kJ_per_mol": -47.0}]}, {"species": "[Zn(C₁₀H₁₂N₂O₈)]²⁻", "spin": "singlet", "coordination_number": 6, "shape": "distorted octahedral", "opposite_each_other": ["amine N of C₁₀H₁₂N₂O₈ and carboxyl O of C₁₀H₁₂N₂O₈", "amine N of C₁₀H₁₂N₂O₈ and carboxyl O of C₁₀H₁₂N₂O₈", "carboxyl O of C₁₀H₁₂N₂O₈ and carboxyl O of C₁₀H₁₂N₂O₈"], "bonds_to_the_centre": [{"donor": "carboxyl O of C₁₀H₁₂N₂O₈", "B3LYP-D4_lengths_Å": [2.083, 2.083, 2.121, 2.122], "ωB97M-V_bond_orders": [0.13, 0.13, 0.11, 0.11]}, {"donor": "amine N of C₁₀H₁₂N₂O₈", "B3LYP-D4_lengths_Å": [2.22, 2.22], "ωB97M-V_bond_orders": [0.09, 0.09]}], "ωB97M-V_charges_e": {"Zn": 1.53, "C₁₀H₁₂N₂O₈": -3.53}, "ωB97M-V_levels_eV": {"highest filled": -8.914, "lowest empty": 0.863}, "ωB97M-V_dipole_D": 18.84, "ωB97M-V_SMD_solvation_energy_kJ_per_mol": -767.0, "B3LYP-D4_zero_point_energy_kJ_per_mol": 622.3, "symmetry_number": 1.0, "searched": {"relaxations by the learned potential": 1188, "constitutions ranked by DFT": 62, "forms that DFT began to relax": 12}, "other_forms": [{"form": "[Zn(C₁₀H₁₂N₂O₈)(H₂O)]²⁻", "spin": "singlet", "shape": "octahedral", "donors": {"carboxyl O of C₁₀H₁₂N₂O₈": 3, "amine N of C₁₀H₁₂N₂O₈": 2, "H₂O": 1}, "free_energy_above_it_with_no_outer_waters_kJ_per_mol": {"ωB97M-V": 17.3, "PBE0-D3(BJ)": 14.4, "r²SCAN-D4": 11.3, "LC-ωPBE-D3(BJ)": 20.5}}], "B3LYP-D4_harmonic_wavenumbers_cm⁻¹": "32 38 45 70 88 99 125 136 159 172 176 183 200 202 225 243 259 296 305 354 364 382 392 422 461 464 505 510 540 553 583 594 625 665 722 724 728 731 854 879 924 927 927 929 976 983 985 986 1012 1024 1076 1141 1143 1145 1204 1235 1266 1292 1295 1310 1330 1332 1337 1349 1352 1381 1398 1400 1406 1408 1409 1436 1439 1449 1450 1468 1476 1599 1603 1608 1620 3024 3032 3043 3044 3050 3051 3105 3105 3106 3111 3112 3121", "B3LYP-D4_atoms_Å": "Zn 0.000 0.000 0.000; O -2.090 2.878 -2.129; C -1.325 1.998 -1.673; O -1.467 1.434 -0.543; C -0.161 1.556 -2.570; N 0.847 0.697 -1.931; C 1.052 -0.563 -2.649; C -0.071 -1.582 -2.378; O -0.724 -1.470 -1.286; O -0.256 -2.484 -3.220; C 2.075 1.423 -1.558; C 1.855 2.283 -0.312; N 1.446 1.459 0.841; C 0.640 2.146 1.852; C -0.338 1.198 2.571; O -0.697 0.136 1.958; O -0.757 1.536 3.697; C 2.557 0.692 1.426; C 2.600 -0.799 1.067; O 3.628 -1.431 1.398; O 1.593 -1.312 0.487; H 0.306 2.459 -2.996; H -0.623 1.020 -3.414; H 1.981 -1.031 -2.293; H 1.151 -0.417 -3.738; H 2.867 0.685 -1.370; H 2.421 2.070 -2.383; H 1.065 3.023 -0.501; H 2.782 2.842 -0.094; H 1.257 2.664 2.604; H 0.017 2.906 1.356; H 3.527 1.138 1.152; H 2.497 0.734 2.525", "forms_compared_with_outer_waters": {"about": "Each is from its own search, and as DFT left it. Their free energies are by ωB97M-V and the learned potential's vibrations, and are unsure by about 10 kJ/mol. ", "forms": [{"form": "[Zn(C₁₀H₁₂N₂O₈)]²⁻", "spin": "singlet", "shape": "octahedral", "donors": {"carboxyl O of C₁₀H₁₂N₂O₈": 4, "amine N of C₁₀H₁₂N₂O₈": 2}, "free_energy_kJ_per_mol": 0}, {"form": "[Zn(C₁₀H₁₂N₂O₈)(H₂O)]²⁻", "spin": "singlet", "shape": "octahedral", "donors": {"carboxyl O of C₁₀H₁₂N₂O₈": 3, "amine N of C₁₀H₁₂N₂O₈": 2, "H₂O": 1}, "free_energy_kJ_per_mol": 10}, {"form": "[Zn(C₁₀H₁₂N₂O₈)(H₂O)]²⁻", "spin": "singlet", "shape": "pentagonal bipyramidal", "donors": {"carboxyl O of C₁₀H₁₂N₂O₈": 4, "amine N of C₁₀H₁₂N₂O₈": 2, "H₂O": 1}, "free_energy_kJ_per_mol": 10}]}, "its_clusters_with_outer_waters": [{"hydrogen_bonds_given_to_the_outer_waters": 0, "hydrogen_bonds_taken_from_them": 10, "ωB97M-V_charge_on_them_e": -0.68, "B3LYP-D4_bonds_to_the_centre_Å": {"carboxyl O of C₁₀H₁₂N₂O₈": [2.079, 2.097, 2.104, 2.111], "amine N of C₁₀H₁₂N₂O₈": [2.22, 2.223]}, "ωB97M-V_chemical_potential_less_that_with_no_outer_waters_kJ_per_mol": -29.0}], "the_first_cluster's_B3LYP-D4_atoms_Å": "Zn 0.000 0.000 0.000; O -2.035 3.278 -1.468; C -1.358 2.238 -1.269; O -1.408 1.561 -0.198; C -0.464 1.750 -2.409; N 0.510 0.708 -2.041; C 0.381 -0.504 -2.854; C -0.743 -1.428 -2.369; O -1.109 -1.333 -1.148; O -1.217 -2.260 -3.169; C 1.886 1.227 -1.913; C 2.039 2.075 -0.651; N 1.708 1.305 0.566; C 1.156 2.103 1.663; C 0.137 1.335 2.510; O -0.307 0.226 2.069; O -0.233 1.870 3.582; C 2.792 0.409 0.996; C 2.622 -1.057 0.594; O 3.625 -1.807 0.730; O 1.496 -1.458 0.182; H 0.039 2.622 -2.856; H -1.154 1.363 -3.174; H 1.306 -1.094 -2.769; H 0.231 -0.281 -3.923; H 2.572 0.370 -1.880; H 2.164 1.838 -2.790; H 1.367 2.942 -0.701; H 3.070 2.466 -0.604; H 1.937 2.504 2.331; H 0.614 2.964 1.247; H 3.767 0.762 0.624; H 2.859 0.409 2.095; O -4.325 2.599 2.309; H -3.802 3.303 1.863; H -4.282 1.848 1.668; O -2.457 -3.406 -0.037; H -2.949 -3.866 -0.733; H -1.974 -2.677 -0.504; O 3.305 -4.439 0.050; H 3.418 -3.487 0.300; H 4.152 -4.853 0.272; O -0.990 4.587 3.128; H -1.560 4.504 2.334; H -0.692 3.674 3.319; O -2.869 1.561 4.418; H -3.392 1.961 3.680; H -1.930 1.693 4.154; O -0.402 -2.448 -5.780; H -0.882 -3.218 -6.119; H -0.686 -2.372 -4.836; O -4.012 -1.818 1.612; H -3.395 -1.591 2.352; H -3.501 -2.435 1.037; O -2.743 4.440 0.916; H -3.146 5.294 0.697; H -2.510 4.025 0.046; O -3.973 0.623 0.423; H -3.033 0.840 0.251; H -3.989 -0.291 0.811; O -2.259 -1.033 3.570; H -1.517 -0.667 3.032; H -2.643 -0.217 3.965; O 6.066 -0.969 1.631; H 5.176 -1.231 1.287; H 6.566 -0.709 0.844; O -4.805 2.461 -1.539; H -3.908 2.847 -1.575; H -4.698 1.734 -0.891"}], "run_times": ["a search by a learned potential (OrbMol-v2, with a cheap continuum), with single points by B3LYP-D4 in C-PCM water in PySCF, 2 runs (3 to 22 atoms): 18 to 226 s each on 8 vCPUs (AMD EPYC).", "relaxation of the likeliest forms by B3LYP-D4 in C-PCM water, in PySCF (19 atoms): 412 s on 8 vCPUs (AMD EPYC).", "a search by a learned potential (OrbMol-v2, with a cheap continuum), with single points and forces by B3LYP-D4 in C-PCM water in PySCF (19 atoms): 164 s on 8 vCPUs (AMD EPYC).", "relaxation of the likeliest forms by B3LYP-D4 in C-PCM water, in PySCF (3 atoms): 17 s on 4 vCPUs (AMD EPYC).", "vibrations by B3LYP-D4 in C-PCM water, in PySCF (3 atoms): 5 s on 4 vCPUs (AMD EPYC).", "def2-TZVPD single points in PySCF, in four functionals in SMD water, and in ωB97M-V also in C-PCM and a vacuum, 4 runs (3 to 19 atoms): 11 to 327 s each on 4 vCPUs (AMD EPYC).", "vibrations by B3LYP-D4 in C-PCM water, in PySCF, 2 runs (16 to 19 atoms): 155 to 260 s each on 16 vCPUs (AMD EPYC).", "a search of outer waters by a learned potential (OrbMol-v2, with a cheap continuum), 9 runs (55 to 72 atoms): 774 to 2,028 s each on 32 vCPUs (AMD EPYC, Intel Xeon).", "relaxation with outer waters by B3LYP-D4 in C-PCM water, in PySCF, 3 runs (55 atoms): 706 to 756 s each on 16 vCPUs (AMD EPYC).", "vibrations with outer waters by B3LYP-D4 in C-PCM water, in PySCF, 26 runs (55 to 69 atoms): 1,772 to 4,459 s each on 32 vCPUs (AMD EPYC, Intel Xeon).", "def2-TZVPD single points in PySCF, in three functionals in SMD water, 3 runs (55 atoms): 1,024 to 1,275 s each on 16 vCPUs (AMD EPYC, Intel Xeon).", "a search by a learned potential (OrbMol-v2, with a cheap continuum), with single points by B3LYP-D4 in C-PCM water in PySCF, 2 runs (32 to 42 atoms): 749 to 1,594 s each on 16 vCPUs (AMD EPYC).", "relaxation of the likeliest forms by B3LYP-D4 in C-PCM water, in PySCF, 4 runs (32 to 39 atoms): 246 to 1,535 s each on 16 vCPUs (AMD EPYC).", "def2-TZVPD single points in PySCF, in four functionals in SMD water, and in ωB97M-V also in C-PCM and a vacuum, 4 runs (32 atoms): 1,135 to 1,642 s each on 8 vCPUs (AMD EPYC).", "vibrations by B3LYP-D4 in C-PCM water, in PySCF, 3 runs (32 to 36 atoms): 958 to 1,876 s each on 32 vCPUs (AMD EPYC).", "relaxation with outer waters by B3LYP-D4 in C-PCM water, in PySCF, 6 runs (68 to 72 atoms): 1,056 to 2,128 s each on 32 vCPUs (AMD EPYC, Intel Xeon).", "def2-TZVPD single points in PySCF, in three functionals in SMD water, 6 runs (68 to 72 atoms): 1,194 to 2,532 s each on 60 vCPUs (AMD EPYC, Intel Xeon).", "a search by a learned potential (OrbMol-v2, with a cheap continuum), with single points and forces by B3LYP-D4 in C-PCM water in PySCF, 2 runs (42 to 45 atoms): 1,874 to 2,637 s each on 16 vCPUs (AMD EPYC).", "def2-TZVPD single points in PySCF, in four functionals in SMD water, and in ωB97M-V also in C-PCM and a vacuum, 5 runs (33 to 39 atoms): 1,128 to 1,435 s each on 16 vCPUs (AMD EPYC).", "a search for forms with more bound waters by a learned potential (OrbMol-v2, with a cheap continuum), with single points by B3LYP-D4 in C-PCM water in PySCF (36 atoms): 121 s on 16 vCPUs (Intel Xeon)."]}